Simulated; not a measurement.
{"formula": "FeAsTe", "space_group": "P2_1/c", "property": "magnetic ground state among collinear orders", "method": {"name": "r²SCAN", "program": "dft", "known_error": "On insulators without a U in our tests, it told rightly whether a magnet has a net moment or is an antiferromagnet in 124 of 135, missed measured ordered moments by 0.4 μB on average, and gave an order to 9 of 22 that really have none."}, "notes": ["The values leave out spin–orbit coupling."], "caution": "Some of these results are doubtful; see the notes after them.", "structure": {"cell": {"a": 6.201, "b": 6.102, "c": 6.226, "beta": 114.13}, "sites": [["Fe", "4e", 0.2146, 0.0094, 0.2078], ["As", "4e", 0.1431, 0.1478, 0.8376], ["Te", "4e", 0.3464, 0.6284, 0.1342]], "relaxed_in": "r²SCAN", "starting_structure": "a calculated one from the Materials Project"}, "values": {"magnetic_order": "none", "kind_of_order_is_decided_in_this_method": true, "net_moment_μB_per_formula_unit": 0.0}, "ground_state": {"method": "r²SCAN", "program": "dft", "energy_above_hull_meV_per_atom": 0}, "notes_on_the_results": {"notes": ["No moments survive from a start with parallel spins.", "Without spin–orbit coupling, a narrow gap in r²SCAN of a compound of Sb, Te, Hg or Tl can be too wide as well as too narrow."]}}